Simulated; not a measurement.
{"formula": "Sc4IrPd2", "space_group": "R-3m", "property": "Mössbauer parameters", "of": {"nucleus": "193Ir"}, "method": {"name": "r²SCAN", "program": "dft", "known_error": "These runs use's own PAW data, which differ from the ground state's."}, "notes": ["Spin–orbit coupling is left out, which can move the gradients at and beside Ir. In our tests it moved some heavy elements' by next to nothing, and Bi's in Bi₂Se₃ by over half."], "structure": {"cell": {"a": 4.572, "c": 22.549}, "sites": [["Sc", "6c", 0, 0, 0.1241], ["Sc", "6c", 0, 0, 0.3752], ["Ir", "3a", 0, 0, 0], ["Pd", "6c", 0, 0, 0.2512]], "relaxed_in": "r²SCAN", "starting_structure": "a calculated one from the Alexandria database"}, "values": {"sites": {"Ir": {"isomer_shift_mm_per_s": 1.82, "quadrupole_splitting_mm_per_s": 0.32, "Vzz_1e21_V_per_m2": 2.1, "asymmetry": 0, "Vzz_axis": "along c (towards a neighbouring Sc)"}}}, "ground_state": {"method": "r²SCAN", "program": "dft", "energy_above_hull_meV_per_atom": 51, "magnetic_order": "none"}, "notes_on_the_results": {"notes": ["The parameters are for atoms at rest. Velocities are for the γ ray of 73 keV. The splitting has the sign of eQVzz, for the ground level's tabulated quadrupole moment Q of +751 mb (Stone, IAEA, INDC(NDS)-0833, 2021).", "At Ir, a coarser mesh of k-points changes the quadrupole splitting by 0.03 mm/s.", "By Löwdin's projections in the DFT code, Ir's d orbitals hold 8.15 electrons, and dxy + dx²−y² − (dxz + dyz)/2 − dz² is +0.03, with z along the axis of Vzz. These counts move charge from anions to cations, so they compare only between sites with like neighbours, and to about 0.03 electron. A positive imbalance makes Vzz more positive, but uneven p orbitals, which aren't counted, often outweigh it.", "The isomer shift is against Ir metal, from the density at the nucleus by a straight line that is fitted to the measured shifts of 7 sites. So few sites make the known error itself unsure, and five of them are complex ions, which we calculated in salts of our own choice."]}, "run_times": {"this_property": ["r²SCAN single point with electric field gradients (7 atoms, 2,916 k-points): 44 s on 4 vCPUs (Intel Xeon).", "r²SCAN single point with electric field gradients on a coarser k-mesh as a check (7 atoms, 1,372 k-points): 52 s on 4 vCPUs (Intel Xeon).", "r²SCAN single point (7 atoms, 864 k-points): 21 s on 4 vCPUs (AMD EPYC).", "Together these used 7.8 vCPU-minutes."]}}